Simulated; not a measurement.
{"formula": "Gd2MoO3(SeO3)3", "space_group": "P-1", "property": "magnetic ground state among collinear orders", "method": {"name": "r²SCAN", "program": "dft", "known_error": "On compounds whose moments are Gd's in our tests, it told rightly whether a magnet has a net moment or is an antiferromagnet in 74 of 88, and gave a net moment to 14 of the 68 antiferromagnets. Its competing phases and elements may have used any of our builds. Put on one zero, their energies agreed within 0.13 meV per atom in nine of ten, but about one magnetic run in fifty ended in another state."}, "notes": ["The moments are spins alone, and a site's is that within a sphere whose radius is about 0.4 of its atom's shortest bond.", "A label such as Gd1 counts that element's sites, in the structure's order.", "In a wide-gap oxide of Ti, V, Nb, Ta, Mo or W, the gap in r²SCAN is typically 0 to 15% below the measured edge of absorption, by our tests."], "caution": "Some of these results are doubtful; see the notes after them.", "values": {"magnetic_order": "antiferromagnetic", "kind_of_order_is_decided_in_this_method": false, "net_moment_μB_per_formula_unit": 0.0, "site_moments_μB": {"Gd1": [6.88, -6.88], "Gd2": [6.88, -6.88]}, "list_of_orders": [{"order": "spins opposed in all of the Gd2–Gd2 pairs at 3.81 Å, all of the Gd1–Gd2 pairs at 3.99 Å, none of the Gd1–Gd1 pairs at 5.20 Å and all of the Gd1–Gd2 pairs at 5.55 Å", "energy_meV_per_magnetic_atom": -0.3}, {"order": "spins opposed in all of the Gd2–Gd2 pairs at 3.81 Å, all of the Gd1–Gd2 pairs at 3.99 Å, all of the Gd1–Gd1 pairs at 5.20 Å and all of the Gd1–Gd2 pairs at 5.55 Å", "energy_meV_per_magnetic_atom": -0.3}, {"order": "the ground state's order (spins opposed in all of the Gd2–Gd2 pairs at 3.81 Å, all of the Gd1–Gd2 pairs at 3.99 Å, all of the Gd1–Gd1 pairs at 5.20 Å and none of the Gd1–Gd2 pairs at 5.55 Å)", "energy_meV_per_magnetic_atom": -0.3}, {"order": "parallel spins", "energy_meV_per_magnetic_atom": 0}]}, "structure": {"cell": {"a": 6.574, "b": 7.137, "c": 10.891, "alpha": 85.13, "beta": 73.03, "gamma": 86.4}, "sites": [["Gd", "2i", 0.2043, 0.1802, 0.1668], ["Gd", "2i", 0.2684, 0.3601, 0.4897], ["Mo", "2i", 0.2787, 0.1093, 0.7927], ["Se", "2i", 0.2016, 0.6602, 0.2168], ["Se", "2i", 0.2116, 0.8601, 0.5078], ["Se", "2i", 0.3398, 0.6411, 0.8592], ["O", "2i", 0.0393, 0.1901, 0.3933], ["O", "2i", 0.0573, 0.8694, 0.1972], ["O", "2i", 0.0835, 0.601, 0.3803], ["O", "2i", 0.1005, 0.4997, 0.15], ["O", "2i", 0.1788, 0.8315, 0.8208], ["O", "2i", 0.2139, 0.1682, 0.9517], ["O", "2i", 0.2808, 0.0364, 0.5842], ["O", "2i", 0.307, 0.3254, 0.7008], ["O", "2i", 0.3557, 0.6638, 0.5416], ["O", "2i", 0.4306, 0.3457, 0.2677], ["O", "2i", 0.4444, 0.7326, 0.9629], ["O", "2i", 0.455, 0.9735, 0.2345]], "relaxed_in": "r²SCAN", "starting_structure": "a measured one from the Crystallography Open Database"}, "ground_state": {"method": "r²SCAN", "program": "dft", "energy_above_hull_meV_per_atom": 0}, "notes_on_the_results": {"notes": ["By their coarse meshes of k-points, the list's energies can be several meV off.", "The lowest orders that were compared lie within 1 meV per magnetic atom of each other, so in this method the crystal would order only below about 10 K, if at all, unless other pairs of spins couple more strongly.", "The magnetic order is undecided, since the lowest states are too close to rank with confidence. One of them has a net moment of 7.0 μB per formula unit, and the values are for another. Spins are opposed in all of the Gd2–Gd2 pairs at 3.81 Å and in all at 3.90 Å. The spins form alternating (010) layers, 1.3 to 2.6 Å apart.", "This is the lowest state found from 34 collinear starts. The list's distances and energies, per Gd, are from rougher runs with fewer k-points, on the structure relaxed from parallel spins. With the full k-points, and relaxed only where that promised a gain, this state lies 0.3 meV per Gd below parallel spins. Relaxing this order promised next to no gain, so its structure is the one to which the parallel start relaxed. The list leaves out further states, from −0.3 up."]}}